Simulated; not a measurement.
{"step": "W((CH3)3CN)2(CH3NCH2)(N(CH3)2)* → W((CH3)3CN)2(N(CH3)2)* + CH3NCH2*", "face": "tetragonal WSi₂(112)", "about": "Part of a network of reactions for the thermal atomic layer deposition of WSi2 on itself. The slab was cut from the crystal at rev-vdW-DF2's lattice (a = 3.226, c = 7.858 Å), and is 8.4 Å thick, with its lowest 57% of atoms held and Si outermost. In rev-vdW-DF2 it had the lowest surface energy of 19 endings of 9 low-index faces that aren't polar, each in its smallest cell, at chemical potentials midway between those of the film's equilibria with its two neighbouring solids. In rev-vdW-DF2's tests of this slab with Cl, CO and an adatom, a finer k-mesh than the energies' moved an energy of adsorption by up to 0.005 eV (0.3%), a wider cell (where the site was the same) by 0.04 eV (2.4%), and more held layers by 0.09 eV (5.5%), where the percentages are of those energies' mean size. Its outer atoms shift off their symmetric places, in patterns that lie within 0.02 eV a cell of one another. The film is taken to be this form of the crystal, though it may grow in another, or be amorphous.", "method": "Plane-wave PAW DFT in our DFT code. rev-vdW-DF2 made the structures and vibrations, from starts that learned potentials proposed, and r²SCAN+rVV10, optB88-vdW and RPBE are single points on those structures. optB88-vdW is close kin to rev-vdW-DF2, so their agreement shows little, and RPBE has no dispersion, so it binds large fragments too weakly. A star marks what is adsorbed. Each fragment is alone in its cell on a clean face, where a film that grows is crowded and rough. Energies are electronic, with no zero-point energy unless they say so. The slab is W32Si80, with its lowest 64 atoms held, in a cell of 1.66 nm² by 27.5 Å, with a dipole correction. Its k-mesh is 2×2 shifted for structures and 3×3 shifted for energies, which are extrapolated from a Gaussian smearing of 0.2 eV. Each energy had a search for lower electronic states. rev-vdW-DF2's also tested for a magnet, and the other methods have spin only where it found one. Wavenumbers are with the slab held still, so by the reduced mass the stretch of a bond to one of its atoms is too low, by up to about half where that atom is much the lighter. Reactants and products are each at their lowest found, and apart, from runs that aren't among those timed here. Atoms count as bonded within 1.22 times the sum of their covalent radii plus 0.1 Å, and hollows of different stacking aren't told apart.", "search": "The learned potential PET-MAD began 18 scans and 40 guesses with the bonds half made, and refined the lowest, which it also tried at 24 other places. Another learned potential climbed from 32 copies of the lowest tops. DFT tried 1 of the lowest paths, and a lower one may exist. Moves between sites and conformers are taken to be faster than the step. One calculator jumped between all these structures, which is the likely cause of any warning on its trajectory's energy.", "known_errors": ["Against 15 barriers of small molecules on Ru, Rh, Ir and NiAl, derived from measurements (three are those of functionals that match molecular beams, one of them RPBE), the mean absolute error was 0.41 eV (46% of the mean size) in rev-vdW-DF2, 0.50 (55%) in r²SCAN+rVV10, 0.35 (39%) in optB88-vdW and 0.16 (18%) in RPBE. On average rev-vdW-DF2 put the 7 from the gas 0.56 eV (77%) too low, the 5 splittings on the surface 0.29 eV (31%) too low and the 3 recombinations 0.28 eV (22%) too high. In rev-vdW-DF2, 29 differences between them of over 0.2 eV (0.87 on average) were 58% off, and 86% had the right sign. So rev-vdW-DF2 missed our pass mark (0.2 eV and 25%, with differences under 50% off and 85% right in sign). RPBE met it. Trends between faces are barely tested. No measured case had a halogen, a precursor or a large ligand, or was on Mo or a silicide.", "In all 26 whole reactions that were checked against tabulated enthalpies (of metal halides, carbonyls and RuO₄), all four methods put the way from the gaseous precursor to the film too far uphill, by a mean 1.6 to 1.9 eV a molecule (47% to 57% of the mean size). Their spread doesn't show this error, and how it's shared among the steps is unknown.", "A random 162 steps were searched again on PET-MAD alone, about three times as hard and from another seed. In rev-vdW-DF2 its top was over 0.1 eV lower (about 14% of a typical barrier) in 24, and that much higher in 11. Only 10 of the lower ones were converged saddles that lead to the products, and those were at most 0.5 eV lower.", "As a test of the program alone, VASP made r²SCAN+rVV10 single points on the same structures for 1099 steps of smaller fragments without spin. Its barriers differed from our DFT code's by a mean 0.004 eV (0.6% of their mean size), and by at most 0.03."], "outcome": "The top is a saddle that was converged on DFT's forces, with a negative curvature along its mode. DFT relaxations from its two sides gave the structures before and after it. Those could stop at 0.05 eV/Å, so either may be a shelf and no true minimum.", "top_above_the_reactants_eV": {"rev-vdW-DF2": 0.46, "r²SCAN+rVV10": 0.54, "optB88-vdW": 0.4, "RPBE": 0.38, "range": "0.16 eV, 36% of their mean size (0.14 eV without RPBE)"}, "reaction_energy_eV": {"rev-vdW-DF2": -0.85, "r²SCAN+rVV10": -0.84, "optB88-vdW": -0.82, "RPBE": -1.08, "range": "0.26 eV, 29% of their mean size (0.03 eV without RPBE)", "signs": "agree"}, "rates": {"about": "By transition-state theory, at kT/h over the highest in free energy of the top and the two sides, with no tunnelling, diffusion or count of equivalent paths. Where two fragments meet, a constant is per site, and is to be multiplied by both coverages. The adsorbate's atoms vibrate harmonically on a rigid slab, with imaginary modes and those under 50 cm⁻¹ raised to that, which understates the entropy of what is loosely bound.", "°C": [200, 300, 400], "forward": {"rev-vdW-DF2_zero_point_change_to_the_top_eV": -0.04, "rev-vdW-DF2_prefactor_over_the_top_at_300_°C_per_s": "1.5e+13", "log10_rate_constant_per_s": {"rev-vdW-DF2": [8.7, 9.5, 10.1], "r²SCAN+rVV10": [7.8, 8.8, 9.5], "optB88-vdW": [9.3, 10.0, 10.5], "RPBE": [9.6, 10.3, 10.7], "range": [1.8, 1.5, 1.2], "range_without_RPBE": [1.5, 1.2, 1.0]}}, "backward": {"rev-vdW-DF2_zero_point_change_to_the_top_eV": -0.04, "rev-vdW-DF2_prefactor_over_the_top_at_300_°C_per_s": "1.2e+13", "log10_rate_constant_per_s": {"rev-vdW-DF2": [-0.5, 1.9, 3.6], "r²SCAN+rVV10": [-1.3, 1.3, 3.1], "optB88-vdW": [0.4, 2.7, 4.3], "RPBE": [-2.0, 0.7, 2.6], "range": [2.4, 2.0, 1.7], "range_without_RPBE": [1.7, 1.4, 1.2]}}}, "in_rev-vdW-DF2": {"apart": {"W((CH3)3CN)2(CH3NCH2)(N(CH3)2)*": "W to 2 Si and 1 W; C to 1 Si; N to 1 Si (×2)", "W((CH3)3CN)2(N(CH3)2)*": "W to 5 Si and 2 W; N to 1 Si (×2)", "CH3NCH2*": "C to 1 Si; N to 1 Si"}, "along_the_path": {"before": {"eV_against_the_top_on_the_structures_mesh": -0.33, "parting_W1–N5_Å": 2.44, "bonded": "W to 2 Si and 1 W; C to 1 Si; N to 1 Si (×2)"}, "top": {"eV_against_the_top_on_the_structures_mesh": 0.0, "parting_W1–N5_Å": 3.69, "bonded": "W to 3 Si and 1 W; C to 1 Si; N to 1 Si (×2)"}, "after": {"eV_against_the_top_on_the_structures_mesh": -0.11, "parting_W1–N5_Å": 3.97, "bonded": "W to 3 Si and 1 W; C to 1 Si; N to 1 Si and 1 W; N to 1 Si"}}, "at_the_top": {"bonds_to_the_slab_Å": {"W1–Si(s)": [2.78, 3.09, 3.13], "W1–W(s)": [2.79], "C2–Si(s)": [1.93], "N5–Si(s)": [1.78], "N37–Si(s)": [1.8]}, "own_bonds_Å": {"C2–N5": 1.46, "N5–C6": 1.45, "C10–C14": 1.54, "C14–C15": 1.53, "C14–C19": 1.54, "W1–N23": 1.77, "C14–N23": 1.45, "C24–C28": 1.53, "C28–C29": 1.53, "C28–C33": 1.53, "W1–N37": 1.92, "C28–N37": 1.49, "W1–N42": 1.96, "C38–N42": 1.46, "N42–C43": 1.46}, "bader_charge_e": -1.59, "bader_charges_e": {"W1": 1.83, "C2": -0.3, "N5": -1.39, "C6": 0.34, "C10": 0.03, "C14": 0.39, "C15": 0.01, "C19": 0.02, "N23": -1.09, "C24": 0.01, "C28": 0.35, "C29": 0.02, "C33": 0.02, "N37": -1.5, "C38": 0.31, "N42": -1.09, "C43": 0.34}, "work_function_eV": {"clean": 4.64, "with_it": 3.46}, "d_band_centre_of_the_bonded_atoms_when_clean_eV": -0.3, "largest_move_of_a_slab_atom_Å": 0.48, "wavenumbers_cm-1": "59i 38 46 60 75 82 89 94 104 112 121 127 144 153 164 177 186 192 204 215 222 231 239 247 253 261 265 279 283 284 291 306 308 322 354 362 366 373 382 463 465 484 509 522 551 554 600 657 693 784 792 896 898 901 902 918 928 935 951 976 1008 1010 1012 1015 1024 1060 1074 1083 1108 1119 1132 1135 1152 1158 1187 1194 1199 1206 1208 1213 1228 1335 1336 1338 1339 1365 1369 1374 1385 1395 1403 1407 1409 1413 1415 1424 1426 1426 1428 1431 1432 1435 1438 1443 1445 1449 1451 1459 1461 2876 2877 2884 2901 2927 2930 2933 2934 2935 2936 2942 2949 2951 2966 2997 2998 3000 3001 3004 3005 3008 3016 3016 3021 3022 3025 3031 3050 3070", "structure_Å": "W1 0.00 0.00 1.71; C2 -3.92 -1.18 1.32; H3 -3.57 -0.24 1.79; H4 -4.82 -1.52 1.86; N5 -2.91 -2.23 1.30; C6 -2.95 -3.21 2.38; H7 -3.94 -3.70 2.40; H8 -2.20 -3.99 2.20; H9 -2.77 -2.75 3.36; C10 1.33 -1.86 4.90; H11 1.74 -2.66 5.55; H12 2.00 -0.99 4.98; H13 0.34 -1.59 5.28; C14 1.28 -2.38 3.45; C15 2.71 -2.64 2.96; H16 3.28 -1.70 2.93; H17 2.70 -3.08 1.96; H18 3.21 -3.34 3.64; C19 0.46 -3.68 3.40; H20 0.33 -4.02 2.36; H21 0.99 -4.47 3.96; H22 -0.53 -3.54 3.86; N23 0.64 -1.38 2.61; C24 1.82 3.75 2.80; H25 2.30 4.23 3.67; H26 0.79 4.13 2.71; H27 2.38 4.05 1.90; C28 1.84 2.23 2.97; C29 3.27 1.69 2.95; H30 3.88 2.17 3.74; H31 3.74 1.89 1.98; H32 3.28 0.60 3.12; C33 1.16 1.89 4.31; H34 1.05 0.81 4.44; H35 0.17 2.36 4.37; H36 1.78 2.28 5.14; N37 1.07 1.59 1.87; C38 -2.13 1.83 2.77; H39 -1.98 2.36 3.73; H40 -1.69 2.44 1.97; H41 -3.22 1.77 2.58; N42 -1.52 0.51 2.84; C43 -1.97 -0.19 4.04; H44 -1.54 -1.19 4.08; H45 -1.67 0.37 4.94; H46 -3.07 -0.27 4.05; W(s) -0.35 -0.11 -1.05; Si(s) 2.03 -0.96 -0.48; Si(s) 1.09 2.00 0.12; Si(s) -1.64 -2.03 0.06; Si(s) -4.55 -0.98 -0.48"}}, "notes": ["Whatever has over nine atoms other than H is in a wider cell than the rest. Each energy is taken against its own cell's clean slab."], "doubts": ["Some of these results are doubtful; see the notes after them."], "notes_on_the_results": {"doubts": ["CH3NCH2* moves an atom of the slab by 1.35 Å, so it doesn't simply lie on the face as that was cut."]}, "run_times": ["a search for a fragment's poses with the learned potential PET-MAD (158 atoms): 1,771 s on 16 vCPUs (Intel Xeon).", "a search for a step's saddles with the learned potential PET-MAD (158 atoms): 3,220 s on 16 vCPUs (AMD EPYC).", "rev-vdW-DF2 search for a saddle and its ends in our DFT code, with the learned potential PET-MAD choosing the steps (158 atoms): 1,095 s on 16 vCPUs (Intel Xeon).", "rev-vdW-DF2 relaxation of a slab in our DFT code (112 atoms): 51 s on 16 vCPUs (AMD EPYC).", "rev-vdW-DF2 single point on a slab in our DFT code, with a search for lower electronic states, 3 runs (112 to 158 atoms): 35 to 715 s each on 16 vCPUs (AMD EPYC, Intel Xeon).", "r²SCAN+rVV10 single point on a slab in our DFT code, with a search for lower electronic states, 2 runs (112 to 158 atoms): 165 to 664 s each on 16 vCPUs (AMD EPYC, Intel Xeon).", "optB88-vdW single point on a slab in our DFT code, with a search for lower electronic states, 2 runs (112 to 158 atoms): 110 to 292 s each on 16 vCPUs (AMD EPYC, Intel Xeon).", "RPBE single point on a slab in our DFT code, with a search for lower electronic states, 2 runs (112 to 158 atoms): 62 to 79 s each on 16 vCPUs (AMD EPYC).", "searches for saddles and their ends with a learned potential, and not DFT (158 atoms): 37 s on one shared H100.", "rev-vdW-DF2 force constants of an adsorbate by finite differences in our DFT code, 8 runs (158 atoms): 681 to 2,515 s each on 16 vCPUs (AMD EPYC, Intel Xeon)."]}